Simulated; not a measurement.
{"formula": "Tl2HgBr2", "space_group": "P2_1/m", "property": "Bader charges", "method": {"name": "r²SCAN+rVV10, with Bader's analysis of the density", "program": "our DFT code", "known_error": "In our tests on over 100 crystals, our DFT code's and VASP's mean charges of an element differed by 0.01 e in the median, and by about 0.3 e at most, in perchlorates, where our DFT code's match a calculation with all the electrons."}, "notes": ["A Bader charge is not an oxidation state: in a salt it's usually smaller, and in an alloy it also counts how the atoms share the space.", "Our own script averages the atoms' charges, and gives any maximum of the density on a bond between two like atoms of a non-metal or metalloid to those atoms.", "The values leave out spin–orbit coupling.", "The remaining notes are on the crystal's structure and ground state.", "Without spin–orbit coupling, the gap in r²SCAN+rVV10 of a halide of Tl or Pb is typically about 10% too narrow.", "With spin–orbit coupling a gap in r²SCAN+rVV10 is usually too narrow, so it needn't be nearer the real one than the gap without."], "caution": "The crystal's structure or ground state is in some doubt; see the notes after the results.", "values": {"mean_charges_e": {"Tl": 0.63, "Hg": 0.0, "Br": -0.63}, "mean_basin_volumes_Å3": {"Tl": 30.5, "Hg": 34.7, "Br": 35.2}}, "structure": {"cell": {"a": 6.245, "b": 4.746, "c": 11.346, "beta": 97.36}, "sites": [["Tl", "2e", 0.0731, 0.25, 0.1709], ["Tl", "2e", 0.3273, 0.25, 0.5552], ["Hg", "2e", 0.6318, 0.25, 0.9508], ["Br", "2e", 0.5987, 0.25, 0.2613], ["Br", "2e", 0.8789, 0.25, 0.6479]], "relaxed_in": "r²SCAN+rVV10", "starting_structure": "a calculated one from the Alexandria database"}, "ground_state": {"method": "r²SCAN+rVV10", "program": "our DFT code", "energy_above_hull_meV_per_atom": 86, "magnetic_order": "none"}, "notes_on_the_results": {"notes": ["The remaining notes are on the crystal's structure and ground state.", "The crystal's relaxation moved far from the starting structure.", "The crystal's strongest bonds, judged by their lengths, formed layers before its relaxation, and now form a three-dimensional network."]}, "run_times": {"this_property": ["Our DFT code, r²SCAN+rVV10 single point with Bader charges (10 atoms, 120 k-points): 14 s on 16 vCPUs (Intel Xeon)."]}}